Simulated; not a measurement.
{"formula": "RbAgSe", "space_group": "P-6m2", "property": "relaxed structure and formation energy", "method": {"name": "r²SCAN+rVV10", "program": "dft"}, "notes": ["A learned potential took the relaxation's first steps, and DFT finished it. No distortion of lower symmetry was looked for, except any that an order of spins or orbitals brings, so the crystal may be unstable against one.", "The hull is built from a list of measured and predicted phases of these elements, in the same method. Most of those were relaxed by a learned potential and then loosely by DFT, which in a few left the potential's cell as it was.", "In our tests the cohesive energies of 22 transition metals missed by 0.4 eV per atom on average, and a compound carries its elements' errors in proportion.", "The formation energy is relative to bcc Rb, fcc Ag and trigonal Se.", "r²SCAN+rVV10 puts Cu's and Ag's filled d levels too high, so such a compound's gap is typically 0.6 to 1.1 eV too narrow, and can close."], "caution": "Some of these results are doubtful; see the notes after them.", "structure": {"cell": {"a": 4.525, "c": 4.906}, "sites": [["Rb", "1a", 0, 0, 0], ["Ag", "1d", "1/3", "2/3", 0.5], ["Se", "1f", "2/3", "1/3", 0.5]], "relaxed_in": "r²SCAN+rVV10", "before_relaxation": {"source": "a calculated one from the Alexandria database", "space_group": "P-6m2", "cell": {"a": 4.588, "c": 5.114}, "sites": [["Rb", "1a", 0, 0, 0], ["Ag", "1d", "1/3", "2/3", 0.5], ["Se", "1f", "2/3", "1/3", 0.5]]}}, "values": {"formation_energy_eV_per_atom": -0.791, "energy_above_hull_meV_per_atom": 9, "cohesive_energy_eV_per_atom": 3.03, "band_gap_eV": 0.44, "gap_is_direct": false, "least_direct_gap_eV": 0.56, "density_g_per_cm3": 5.2, "volume_Å3_per_atom": 29.0, "magnetic_order": "none", "dimensions_of_bonding": 3, "is_polar": false, "nearest_neighbours_Å": {"Ag–Se": 2.61, "Rb–Ag": 3.58}, "neighbours": {"Rb": "6 Ag at 3.58 Å and 6 Se at 3.58 Å [RbSe₆ trigonal prism]", "Ag": "3 Se at 2.61 Å and 6 Rb at 3.58 Å [AgSe₃ trigonal plane]", "Se": "3 Ag at 2.61 Å and 6 Rb at 3.58 Å [SeAg₃Rb₆ tricapped trigonal prism]"}, "lowest_mixture_of_other_formulas": [{"formula": "Rb2Ag4Se3", "space_group": "C2/m", "share_of_atoms": 0.6, "formation_energy_eV_per_atom": -0.612, "structure_is_by_analogy": true}, {"formula": "Rb3AgSe2", "space_group": "R-3c", "share_of_atoms": 0.4, "formation_energy_eV_per_atom": -1.03, "structure_is_from": "OQMD"}], "energy_above_that_mixture_meV_per_atom": -12}, "notes_on_the_results": {"notes": ["With a gap as narrow as this crystal's, r²SCAN+rVV10 can put the wrong valley lowest, as it does in Ge.", "Through its 3 Se, Ag shares corners with 6 Ag (Ag–Se–Ag 120°). That count leaves out Rb.", "The crystal lies 9 meV per atom above another structure of this formula, one from our own calculations in space group P6_3/mmc. That structure has a formation energy of −0.800 eV per atom and 28.8 Å³ per atom, and is listed with 6 atoms in its primitive cell. On its own mesh of k-points, that structure's gap is 0.6 eV in r²SCAN+rVV10 (a full calculation, which looks between those k-points, may find it up to 1 eV narrower, or closed).", "No moments survive from a start with parallel spins.", "The band gap is indirect, from A to Γ. The least direct gap lies at Γ."], "on_the_method": {"known_error": "On compounds with a large volume per atom in our tests, it missed measured formation enthalpies by 0.06 eV per atom and volumes by 1.7% on average. Its competing phases and elements may have used any of our builds. Put on one zero, their energies agreed within 0.13 meV per atom in nine of ten, but about one magnetic run in fifty ended in another state."}}, "run_times": {"relaxation_and_ground_state": ["The learned potential PET-MAD, first guess at the structure, which DFT may not use (3 atoms): 13 s on 4 vCPUs (AMD EPYC).", "r²SCAN+rVV10 single point, 2 runs (3 atoms): 8 s (5×5×5 k-mesh, spin-polarised) and 9 s (8×8×8 k-mesh) on 4 vCPUs (Intel Xeon).", "r²SCAN+rVV10 relaxation (3 atoms, 294 k-points, 5 steps): 11 s on 4 vCPUs (Intel Xeon).", "r²SCAN+rVV10 single point with band energies, 2 runs (3 atoms, 7×7×7 k-mesh): 13 s (bands at 12 k-points) and 18 s (bands at 128 k-points) on 4 vCPUs (Intel Xeon).", "Together these used 4.8 vCPU-minutes."]}}